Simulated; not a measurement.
{"formula": "Cr5O9", "space_group": "P-1", "property": "band gap", "method": {"name": "HSE06, without phonons or spin–orbit coupling", "program": "dft", "known_error": "In our tests HSE06 and r²SCAN disagreed on which magnets are half-metals, as on Co₂MnSi and Co₂FeSi, and we have no test of one spin's gap against measurement."}, "notes": ["HSE06 exaggerates a metal's splitting of the spins, and can make a half-metal of one that really has no such gap, or no moments.", "The calculation keeps the crystal's symmetry, so it could miss a gap that needs orbitals or charges to order, or atoms to pair.", "The remaining notes are on the crystal's structure and ground state.", "r²SCAN+U can choose the wrong magnetic order, or give one to a crystal that really has none."], "caution": "The crystal's structure or ground state is in some doubt; see the notes after the results.", "structure": {"cell": {"a": 5.357, "b": 6.953, "c": 8.278, "alpha": 70.17, "beta": 73.92, "gamma": 72.11}, "sites": [["Cr", "1a", 0, 0, 0], ["Cr", "1c", 0, 0.5, 0], ["Cr", "2i", 0.281, 0.1712, 0.5721], ["Cr", "2i", 0.2885, 0.6709, 0.5739], ["Cr", "2i", 0.3406, 0.1578, 0.2107], ["Cr", "2i", 0.3496, 0.6534, 0.207], ["O", "2i", 0.0134, 0.1883, 0.7678], ["O", "2i", 0.0708, 0.1903, 0.4162], ["O", "2i", 0.0845, 0.1982, 0.0769], ["O", "2i", 0.2591, 0.46, 0.1316], ["O", "2i", 0.283, 0.4888, 0.8008], ["O", "2i", 0.3088, 0.4678, 0.4561], ["O", "2i", 0.3689, 0.8518, 0.9802], ["O", "2i", 0.4138, 0.8688, 0.6359], ["O", "2i", 0.4152, 0.8438, 0.322]], "relaxed_in": "r²SCAN+U (U = 1 eV on Cr)", "starting_structure": "a guess, made by putting other elements into another crystal's structure, and relaxing or resizing it with learned potentials"}, "values": {"band_gap_eV": 0.0, "gap_of_one_spin_eV": 4.61, "sizes_of_the_largest_moments_within_atomic_spheres_μB": {"Cr": 2.22, "O": 0.26}}, "ground_state": {"method": "r²SCAN+U", "program": "dft", "energy_above_hull_meV_per_atom": 13, "band_gap_eV": 0.0, "magnetic_order": "ferromagnetic"}, "notes_on_the_results": {"notes": ["It is a half-metal in HSE06: the minority spin has a gap of 4.61 eV, with the Fermi level about 1.9 eV above the gap's lower edge.", "In r²SCAN+U it is a half-metal too.", "The remaining notes are on the crystal's structure and ground state.", "The crystal comes out as a metal with its U, which suits insulators: a U favours moments, and an order of charges or orbitals that would open a gap can be missed."]}, "run_times": {"this_property": ["HSE06 single point with band energies, 2 runs (28 atoms, 60 k-points, bands at 15 k-points, spin-polarised): 2.4 to 3.9 min each on 16 vCPUs.", "PBEsol+U single point, 6 runs (28 atoms, 12 k-points, spin-polarised): 13 to 26 s each on 4 vCPUs (Intel Xeon), summing to 1.7 min.", "PBEsol+U search for the lowest filling of the orbitals (28 atoms, 12 k-points, spin-polarised, light settings): 33 s on 4 vCPUs (Intel Xeon).", "Together these used 1.8 vCPU-hours."]}}